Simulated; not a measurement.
{"formula": "YN", "space_group": "Fm-3m", "property": "point defect", "of": {"defect": "O on N's site"}, "method": {"name": "DD-RSH-CAM supercell at one k-point, with the atoms held where r²SCAN left them after a search in PBEsol, and corrected for its size", "program": "VASP 6.6.1, with our DFT code for the band gap and the permittivities, and pydefect 0.10.1 for the correction", "known_error": "Seventeen donors' levels were 0.19 eV from measured ones on average, but the six deeper than 0.1 eV were 0.4 off and the worst 1.7."}, "notes": ["Charges from +1 to −1 were calculated, in a supercell of 54 atoms whose images lie 10.4 Å apart. There, at one mean-value k-point, away from Γ, VASP relaxed seven defect structures with PBEsol, and then, with r²SCAN, the best at each charge that the defect held. A relaxation stops, often at its first step in the second functional, once it is predicted to gain under 4 meV more in the first or 8 meV in the second, and that gain is counted. One that runs out of steps may have up to 50 meV left. The size correction (after Kumagai and Oba) uses a static permittivity of 79.", "Only the nearest neighbours are listed, so longer bonds may be left out.", "A shallow level's depth isn't the hybrid's own, since the model takes its mass and permittivity from the study in r²SCAN."], "caution": "Some of these results are doubtful; see the notes after them.", "structure": {"cell": {"a": 4.896}, "sites": [["Y", "4a", 0, 0, 0], ["N", "4b", 0.5, 0.5, 0.5]], "relaxed_in": "r²SCAN", "starting_structure": "a measured one from the Crystallography Open Database"}, "values": {"host_band_gap_eV": 1.09, "stable_charges": [1, 0], "further_charges_may_be_stable": true, "transition_levels": [{"charges": "+1/0", "above_valence_band_eV": 1.09, "below_conduction_band_eV": 0.0, "kind": "shallow donor"}]}, "ground_state": {"method": "r²SCAN", "program": "our DFT code", "energy_above_hull_meV_per_atom": 0, "magnetic_order": "none"}, "notes_on_the_results": {"notes": ["VASP then ran DD-RSH-CAM on two of the defect's structures and on the perfect cell, with the atoms held. Those are the states that were stable in r²SCAN or might become so, and the hybrid hasn't tested any other charge. The valence-band top is the perfect cell's highest level, moved by r²SCAN's step from its k-point to the true top, and the gap of 1.1 eV is DD-RSH-CAM's by our DFT code. DD-RSH-CAM's share of exact exchange falls from 100% at short range to 10% at long range, which is the inverse of the crystal's electronic permittivity, and is half way between at 0.3 Å.", "As the Fermi level rises through the gap, the defect's charge goes from +1 to 0. (+1/0) is shallow: no deeper state of its electron was found, and a hydrogen-like model with a calculated band mass of 0.23 free-electron masses binds it by under 0.01 eV. No negative state was found to be stable in the gap.", "Counting from the valence-band top, the study from r²SCAN's energies, in HSE06's gap of 1.1 eV, has (+1/0) shallow, under 0.01 eV from the conduction-band bottom by a hydrogen-like model.", "At a charge of +1, it has 6 Y at 2.49 Å, where N had 6 Y at 2.45 Å.", "In DD-RSH-CAM some of the charge is in a band at a charge of 0, so that state is left out.", "At a charge of −1 the extra electrons spread widely from each of the search's usual starting structures that settled in PBEsol, whose conduction band lies too low. So three distorted starting structures were relaxed again at a k-point where that band lies 0.46 eV higher. None gave a settled structure with those electrons localised in the gap. A DX centre isn't ruled out.", "These further numbers aren't settled. A state at a charge of 0 isn't counted, since some of the charge is in a band. If it is counted, then by DD-RSH-CAM's own states, at +1 and 0, (+1/0) lies 0.60 eV inside the conduction band. The energy of so spread an electron depends on the cell. At its one k-point, the perfect crystal's lowest empty level lies 0.88 eV above the conduction-band bottom, and the electron gains up to 0.21 eV by exchange with itself.", "The remaining notes are on the crystal's structure and ground state.", "At its size, the gap in r²SCAN is typically 20 to 40% too narrow, by our tests, and can be under half the real one."]}, "run_times": {"this_property": ["Our DFT code, r²SCAN DFPT permittivity and Born charges with their ground state (2 atoms, 9×9×9 k-mesh, 15×15×15 k-mesh for the density and further k-points of its own for the field's response): 10 s on 4 vCPUs (Intel Xeon).", "Our DFT code, RPA@r²SCAN dielectric matrix at one q-point with its ground state (2 atoms, 16 k-points, 263 empty bands, 150 eV screening cutoff): 2 s on 4 vCPUs (Intel Xeon).", "Our DFT code, DD-RSH-CAM single point (2 atoms, 8×8×8 k-mesh): 6 s on 16 vCPUs (AMD EPYC).", "Our DFT code, r²SCAN single point (2 atoms, 7×7×7 k-mesh): 4 s on 4 vCPUs (AMD EPYC).", "Our DFT code, HSE06 single point (2 atoms, 8×8×8 k-mesh): 4 s on 16 vCPUs (AMD EPYC).", "Our DFT code, r²SCAN single point with band energies (2 atoms, 9×9×9 k-mesh, bands at 4 k-points): 7 s on 4 vCPUs (Intel Xeon).", "Our DFT code, r²SCAN DFPT Γ-point phonons, permittivity and Born charges with their ground state (2 atoms, 9×9×9 k-mesh, 15×15×15 k-mesh for the density and further k-points of its own for the field's response): 22 s on 4 vCPUs (Intel Xeon).", "pydefect, finite-size charge corrections, 7 runs: 2 to 3 s each on 4 vCPUs, summing to 16 s.", "Its runs, timed or not, include those on the perfect crystal, and the semilocal search for the defect's structures."]}}